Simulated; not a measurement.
{"material": "amorphous Si₅₀N₃₈H₁₂ at 2.346 g/cm³", "family": "covalent amorphous films", "design": {"base": "Si", "second": "H", "second_percent": 12, "third": "N", "third_percent": 38, "fourth": null, "fourth_percent": 0, "packing": 87}, "nominal_atomic_percent": {"H": 12.0, "N": 38.0, "Si": 50.0}, "method": "One cell of this glass, which learned potentials quenched from the melt and DFT then relaxed. One cell's values scatter about the glass's. Springs hindered gas molecules from forming while it was hot, and where there is Si they also hinder any O from bonding to C or H. The density is an input. So fast a quench leaves far more dangling bonds than a real film has, and the composition may really crystallise or unmix. VASP then calculated the cells in r²SCAN+rVV10 at one k-point, without spin. A cell counts as relaxed if no force is over 0.15 eV/Å. A learned potential proposes how the ions follow a strain or a field, and directions in which it slides are pinned. That can leave one cell's modulus a fifth too high. The moduli are Voigt's averages, an upper bound. Neighbours are counted within 0.4 Å of the sum of their covalent radii but not across four-membered rings, and their means are over the atoms other than hydrogen. The mean bond length averages each kind of bond's median, and leaves out bonds to hydrogen. The formation energy is from the elements' crystals and molecules, whose runs had their own cutoff and k-meshes, with no correction. The electrons' responses are plain r²SCAN's. The spectrum is of independent electrons on a finer mesh, with the empty bands raised by HSE06's shift. The index is at 633 nm, from ε∞ in a finite field, with that spectrum's dispersion. A defect's absorption can pull a cell's index below √ε∞.", "check_against_measurements": {"summary": "Against measurements on deposited films, at their measured densities, this method's mean error, and its root-mean-square error in a change, were: Young's modulus 15% high and 31% (9 cases, and 4 with no value); index 31% high and 76% (10 cases, and 7 with no value); dielectric constant κ 4% low and 23% (13 cases, and 1 with no value). Over amorphous materials of all sorts, they were 1% high and 2% for 50 bond lengths, and 1% high and 13% for 53 coordination numbers. The index did no better than predicting no change. No formation energy or thermal conductivity was compared.", "properties": {"Young's modulus": {"bar": "missed, with an error in a change of 31%, against a bar of 22% and 143% for predicting no change", "least_change_taken_as_resolved": "37%"}, "dielectric constant κ": {"bar": "missed, with an error in a change of 23%, against a bar of 15% and 40% for predicting no change", "least_change_taken_as_resolved": "27%"}, "mean bond length": {"bar": "missed, with an error in a change of 2.7% among films, against a bar of 2% and 22% for predicting no change", "least_change_taken_as_resolved": "4%"}, "mean coordination number": {"bar": "missed, with an error in a change of 13% (15% among films), against a bar of 10% and 69% for predicting no change", "least_change_taken_as_resolved": "17%"}}, "failed": {"refractive index": "an error in a change of 76%, against a bar of 3.5% and 18% for predicting no change"}}, "atoms_in_the_cell": {"H": 13, "N": 41, "Si": 54}, "density_g_per_cm3": 2.346, "youngs_modulus_gpa": 127.684, "mean_coordination": 3.463, "mean_bond_length_angstrom": 1.886, "formation_energy_ev_per_atom": -0.614, "pressure_gpa": -2.251, "bulk_modulus_gpa": 83.141, "shear_modulus_gpa": 51.318, "failures": [], "structure_from_the_learned_potential": {"cubic_cell_side_angstrom": 11.42, "positions_angstrom": {"H": [[0.153, 10.875, 4.942], [2.434, 8.601, 1.09], [10.164, 9.054, 0.286], [0.922, 2.861, 1.51], [5.885, 3.646, 3.975], [0.507, 7.004, 9.079], [6.971, 11.313, 9.542], [8.491, 10.732, 1.444], [6.345, 7.416, 9.79], [8.52, 4.506, 7.203], [9.02, 8.338, 2.195], [7.866, 5.811, 2.189], [9.175, 9.014, 9.799]], "N": [[6.683, 8.243, 5.921], [3.735, 1.808, 2.376], [1.419, 4.565, 4.001], [10.724, 2.744, 3.623], [2.818, 6.935, 3.027], [10.676, 10.193, 2.642], [8.311, 3.242, 2.278], [10.413, 5.228, 2.615], [5.945, 3.192, 7.018], [3.765, 3.612, 8.2], [10.4, 3.488, 8.25], [3.808, 4.324, 5.455], [1.512, 5.212, 1.169], [1.24, 3.961, 9.833], [8.203, 3.21, 5.046], [2.265, 2.082, 5.264], [10.434, 4.782, 5.51], [6.558, 0.998, 5.386], [1.388, 4.217, 6.914], [4.129, 10.477, 2.051], [10.358, 1.186, 1.283], [1.797, 1.743, 8.093], [5.358, 0.057, 0.189], [5.223, 6.027, 7.109], [0.241, 7.618, 1.955], [3.7, 0.052, 4.524], [8.824, 0.789, 3.61], [1.254, 0.761, 2.997], [4.464, 8.794, 4.29], [3.866, 4.523, 2.653], [3.605, 3.714, 11.386], [5.734, 3.05, 0.925], [6.997, 10.055, 3.89], [1.871, 9.506, 3.449], [7.849, 6.116, 5.511], [4.257, 0.941, 7.107], [6.186, 4.846, 10.235], [6.411, 1.064, 2.529], [5.353, 6.221, 4.295], [7.83, 1.585, 0.033], [5.542, 2.099, 9.685]], "Si": [[7.267, 2.366, 6.247], [5.042, 0.167, 5.757], [0.152, 1.922, 2.315], [4.505, 7.358, 3.32], [4.707, 9.848, 0.503], [5.821, 9.484, 5.137], [5.682, 6.5, 10.753], [2.271, 4.761, 11.041], [10.884, 3.643, 9.962], [9.834, 0.605, 9.102], [11.142, 4.66, 7.109], [4.146, 3.252, 1.569], [0.682, 0.587, 8.696], [6.464, 0.851, 10.539], [7.185, 0.341, 3.873], [2.507, 0.986, 6.674], [11.356, 5.99, 1.35], [3.503, 9.238, 7.745], [8.735, 4.703, 5.747], [3.522, 10.029, 3.589], [4.901, 0.578, 1.82], [8.807, 2.611, 8.223], [4.796, 4.615, 4.085], [10.081, 9.703, 8.827], [1.826, 8.169, 2.367], [4.68, 4.387, 6.926], [7.707, 4.607, 9.387], [10.799, 6.74, 8.118], [10.53, 8.678, 6.764], [6.19, 6.607, 5.772], [8.9, 4.81, 1.791], [1.349, 10.146, 7.045], [2.36, 5.309, 2.705], [5.231, 3.479, 10.739], [2.033, 3.43, 8.338], [2.733, 1.306, 3.755], [4.896, 2.247, 8.09], [10.443, 8.788, 1.704], [0.624, 10.678, 3.57], [3.16, 9.027, 10.132], [8.786, 6.652, 9.42], [3.411, 6.674, 10.149], [9.533, 11.418, 2.227], [8.327, 7.817, 5.282], [9.031, 2.499, 3.686], [9.802, 5.411, 11.107], [11.124, 4.389, 3.955], [1.026, 9.906, 9.5], [9.616, 1.633, 11.161], [5.879, 7.849, 1.378], [7.557, 8.588, 3.087], [3.986, 7.013, 7.913], [7.139, 2.273, 1.488], [2.17, 3.815, 5.41]]}}, "structure_relaxed_by_dft": {"cubic_cell_side_angstrom": 11.42, "positions_angstrom": {"H": [[0.212, 10.834, 5.005], [2.465, 8.571, 1.054], [10.286, 9.167, 0.235], [0.907, 2.855, 1.485], [5.876, 3.612, 3.999], [0.42, 7.136, 8.951], [6.965, 11.316, 9.522], [8.466, 10.661, 1.467], [6.334, 7.434, 9.854], [8.456, 4.455, 7.194], [9.04, 8.276, 2.038], [7.842, 5.798, 2.202], [9.26, 8.98, 9.644]], "N": [[6.664, 8.227, 5.886], [3.7, 1.804, 2.384], [1.408, 4.554, 4.013], [10.703, 2.735, 3.604], [2.811, 6.93, 3.013], [10.651, 10.179, 2.674], [8.298, 3.229, 2.275], [10.403, 5.218, 2.63], [5.933, 3.201, 7.021], [3.755, 3.635, 8.218], [10.383, 3.515, 8.272], [3.794, 4.339, 5.476], [1.49, 5.226, 1.176], [1.228, 3.968, 9.853], [8.188, 3.197, 5.042], [2.246, 2.081, 5.288], [10.422, 4.748, 5.523], [6.544, 0.983, 5.406], [1.377, 4.23, 6.934], [4.129, 10.474, 2.055], [10.326, 1.159, 1.276], [1.785, 1.763, 8.138], [5.337, 0.059, 0.197], [5.267, 6.014, 7.119], [0.235, 7.626, 1.93], [3.689, 0.05, 4.521], [8.797, 0.775, 3.613], [1.215, 0.761, 3.014], [4.444, 8.789, 4.284], [3.845, 4.508, 2.668], [3.592, 3.738, 11.396], [5.706, 3.028, 0.935], [6.973, 10.048, 3.899], [1.864, 9.51, 3.394], [7.855, 6.113, 5.503], [4.246, 1.002, 7.083], [6.175, 4.851, 10.255], [6.39, 1.06, 2.543], [5.342, 6.198, 4.292], [7.798, 1.572, 0.038], [5.515, 2.098, 9.697]], "Si": [[7.25, 2.355, 6.256], [5.016, 0.161, 5.771], [0.129, 1.908, 2.291], [4.496, 7.35, 3.329], [4.654, 9.859, 0.491], [5.789, 9.489, 5.146], [5.637, 6.501, 10.782], [2.252, 4.779, 11.044], [10.873, 3.602, 10.002], [9.822, 0.602, 9.06], [11.131, 4.688, 7.137], [4.119, 3.246, 1.572], [0.732, 0.668, 8.983], [6.445, 0.841, 10.535], [7.159, 0.33, 3.889], [2.483, 0.984, 6.733], [11.325, 5.993, 1.356], [4.155, 9.368, 7.847], [8.721, 4.686, 5.741], [3.508, 10.032, 3.584], [4.88, 0.583, 1.829], [8.811, 2.622, 8.218], [4.781, 4.588, 4.095], [10.042, 9.754, 8.606], [1.826, 8.164, 2.33], [4.67, 4.397, 6.948], [7.718, 4.643, 9.418], [10.684, 6.769, 8.052], [10.48, 8.602, 6.544], [6.193, 6.591, 5.75], [8.886, 4.804, 1.797], [1.866, 10.0, 7.089], [2.342, 5.302, 2.717], [5.215, 3.476, 10.746], [2.023, 3.449, 8.36], [2.701, 1.305, 3.776], [4.879, 2.265, 8.098], [10.453, 8.813, 1.663], [0.61, 10.66, 3.601], [3.207, 9.058, 10.041], [8.748, 6.746, 9.454], [3.371, 6.684, 10.127], [9.504, 11.397, 2.235], [8.349, 7.822, 5.386], [9.012, 2.482, 3.686], [9.782, 5.401, 11.092], [11.111, 4.371, 3.968], [1.002, 9.874, 9.322], [9.584, 1.59, 11.132], [5.847, 7.872, 1.393], [7.56, 8.585, 3.14], [4.234, 7.132, 8.011], [7.119, 2.259, 1.495], [2.159, 3.813, 5.436]]}}, "run_times": ["melt and quenches on learned NEPs in LAMMPS, and an anneal on PET-MAD-S 1.6, 6 runs (108 atoms): 5,498 to 7,495 s each on 4 vCPUs (AMD EPYC).", "r²SCAN+rVV10 relaxation in VASP, 6 runs (108 atoms): 571 to 937 s each on 16 vCPUs (AMD EPYC).", "r²SCAN response to a field in VASP, 4 runs (108 atoms): 773 to 3,025 s each on 16 vCPUs (AMD EPYC, Intel Xeon).", "r²SCAN response to a field in VASP (again, by damped steps, as the Born charges had missed their sum rule), 4 runs (108 atoms): 2,903 to 6,522 s each on 16 vCPUs (AMD EPYC).", "r²SCAN+rVV10 force constants in VASP, 4 runs (108 atoms): 660 to 819 s each on 16 vCPUs (AMD EPYC).", "r²SCAN+rVV10 elastic constants in VASP, 6 runs (108 atoms): 710 to 1,571 s each on 16 vCPUs (AMD EPYC, Intel Xeon).", "HSE06 levels in VASP, 4 runs (108 atoms): 100 to 161 s each on 16 vCPUs (AMD EPYC, Intel Xeon).", "r²SCAN optical spectrum in VASP, 4 runs (108 atoms): 405 to 542 s each on 16 vCPUs (AMD EPYC, Intel Xeon)."]}